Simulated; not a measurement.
{"material": "amorphous SiO₂/largely crystalline HfO₂ with an oxide layer of Rb", "family": "dipole layers between amorphous silica and largely crystalline hafnia", "design": {"dopant": "Rb", "codopant": null, "share": 50}, "added_cations_1e14_per_cm2": {"Rb": 7.26}, "method": "Learned potentials made this structure. NEP89 quenched the two films, and PET-MAD relaxed them, and then, with every mass set to 25 u, melted the middle of the stack at 5000 K, held it at 3200 K for 4.5 ps, cooled it to 1400 K in 9 ps and then to 100 K, and relaxed it. r²SCAN at 500 eV (PAW, Γ point, dipole correction) then relaxed it for up to 12 steps, towards 0.12 eV/Å. Atoms tagged 0 stayed where the potentials put them, and those tagged 2 moved as one body. The undoped stacks' and crystalline oxides' values were calculated beforehand in the DFT code, with the same PAW files. A threshold shift is the vacuum step of a blank, which is the same stack with a layer of HfO₂, less this stack's.", "check_against_measurements": "This method missed its check: for six elements, differences between mean shifts were 0.32 V off, where 0.25 was allowed and predicting no change gives 0.44. That supports a large change's direction, and not its size. The other quantities are unchecked. No measured shift was compared for Rb.", "limits": "There is no silicon channel, gate metal or fixed charge, and the layer was put at the interface by hand. The potentials have no explicit long-range electrostatics. PET-MAD's energies favour large dipoles more than r²SCAN's do, so it probably exaggerates differences between layers. The slab's free faces can set its gap. The melt's height is fixed by an assumed volume for each oxide, which the added thickness mostly repeats.", "note": "This is one small glass. Its step scatters from glass to glass by 0.6 to 1.2 V, depending on the layer, so only the mean of many is a prediction. A state's shares are as the DFT code divides it among the atoms, and another division would give other shares.", "zero_of_the_shifts": "The blank only adds HfO₂ to HfO₂, which should shift nothing, yet its vacuum step lies 0.26 ± 0.05 V from that of the stack with no layer, for an unknown cause. So the zero of these shifts is unsure by about that much, and those from the blank were mostly more negative than the measured ones.", "threshold_shift_of_all_cells_V": {"mean": -2.166, "standard_error": 0.126, "cells": 112, "mean_from_the_stack_with_no_layer": -1.906}, "r2SCAN": {"vacuum_step_hafnia_less_silica_eV": 2.304, "slab_gap_eV": 2.929, "highest_filled_state_shares": {"Si": 0.0, "O": 0.94, "Hf": 0.05, "Rb": 0.01}, "lowest_empty_state_shares": {"Si": 0.27, "O": 0.67, "Hf": 0.0, "Rb": 0.06}, "threshold_shift_V": -2.7, "largest_force_left_eV_per_angstrom": 0.264, "dopants": {"Rb": {"effective_coordination_number": 5.49, "oxygen_bond_angstrom": 2.86, "share_of_its_oxygens_on_Si": 0.57, "share_of_its_oxygens_on_Hf": 0.57}}, "Si_O_Si_bridges": 45, "oxygens_on_one_Si": 6, "O_O_bonds": 0}, "structure_from_the_learned_potentials": {"cell_angstrom": [10.5, 10.5, 30.0], "elements": "Si O O Si Si Si Si O O Si Si O Si O O O O O O Si O O Si O O O O Si O Si O Si O O O O O O Si O O O Si O Si O Si Si O Si O Si Si O O Si O O O O O O O Si O Si O O O O O O O O O O Hf O O O O O O Hf Hf O Hf Hf Hf Hf O Hf O O Hf Hf Hf O O O O O O Hf Hf O O O O O O O Hf O O Hf O O O O O Hf O Hf O O O O O O O Hf O Hf O Hf Hf O O O Hf O Hf Hf Rb Rb Rb Rb O O O Rb Rb Rb O Rb", "tags": "111001111100101010001101100110101000101010111000011100101001101101110101111211211211111112111211211121221121112122111221211122121221121121112211111111111111", "positions_angstrom": [[1.048, 8.878, 15.647], [4.549, 4.774, 10.26], [2.576, 9.409, 11.533], [3.596, 3.694, 6.443], [5.059, 10.08, 8.263], [7.748, 4.844, 11.963], [2.053, 5.969, 12.235], [8.172, 8.98, 10.996], [0.12, 2.853, 14.139], [1.473, 8.964, 12.608], [6.963, 6.134, 8.03], [6.933, 4.547, 8.321], [9.755, 9.309, 10.571], [4.485, 0.013, 5.052], [6.185, 5.338, 12.254], [4.47, 0.942, 7.566], [1.79, 9.338, 14.146], [0.477, 1.61, 7.71], [4.698, 9.013, 7.115], [1.615, 8.083, 6.902], [3.666, 5.962, 12.421], [10.025, 5.48, 9.217], [4.222, 6.594, 6.396], [0.156, 3.671, 11.372], [7.824, 3.77, 10.683], [10.227, 4.294, 7.052], [6.672, 10.283, 8.429], [4.203, 9.726, 11.386], [4.406, 3.388, 12.506], [5.058, 1.201, 6.049], [8.278, 4.252, 13.308], [3.952, 9.093, 5.651], [10.022, 0.04, 9.579], [4.401, 7.62, 5.115], [2.312, 8.982, 5.692], [0.42, 6.954, 6.829], [1.374, 7.332, 12.694], [8.428, 6.353, 7.328], [4.386, 3.359, 9.461], [5.656, 6.439, 7.138], [0.05, 9.501, 11.978], [4.059, 3.789, 7.99], [3.507, 2.157, 11.841], [3.306, 2.464, 10.266], [7.214, 3.265, 9.247], [4.502, 2.638, 5.599], [7.608, 0.792, 7.53], [0.862, 3.185, 7.527], [8.03, 2.126, 8.402], [8.318, 7.422, 10.354], [9.963, 8.907, 15.283], [0.614, 4.623, 10.079], [9.959, 5.845, 7.568], [2.048, 3.235, 6.426], [9.829, 7.866, 9.796], [10.395, 0.1, 7.963], [7.089, 7.054, 9.375], [1.39, 3.783, 8.953], [3.802, 5.15, 5.794], [4.455, 9.806, 9.744], [4.291, 0.781, 12.03], [8.996, 0.065, 7.101], [1.539, 4.813, 13.25], [4.718, 4.871, 11.848], [0.916, 9.347, 7.702], [0.896, 3.361, 12.848], [5.794, 2.565, 9.6], [5.063, 8.765, 12.261], [6.688, 1.162, 6.214], [1.687, 5.654, 10.714], [2.917, 7.122, 7.31], [8.442, 6.286, 11.509], [6.73, 4.411, 19.38], [10.481, 1.402, 17.426], [0.974, 3.941, 20.371], [6.78, 0.34, 24.948], [7.444, 2.566, 18.64], [8.576, 1.218, 15.31], [8.71, 6.117, 23.308], [2.8, 1.049, 18.257], [0.697, 6.375, 18.91], [9.974, 4.077, 22.566], [8.274, 3.488, 17.012], [7.194, 10.113, 20.021], [10.053, 4.614, 18.819], [9.948, 9.35, 17.81], [1.022, 0.085, 18.606], [7.326, 6.312, 19.993], [10.439, 2.395, 21.303], [5.307, 5.917, 23.817], [9.151, 7.68, 21.123], [5.605, 2.421, 22.071], [3.304, 8.024, 18.341], [3.62, 9.508, 23.776], [4.575, 8.221, 19.891], [10.332, 5.948, 22.036], [7.646, 7.695, 22.601], [6.405, 1.674, 20.175], [7.72, 8.259, 18.97], [3.819, 0.221, 20.935], [6.692, 4.918, 24.791], [0.444, 4.182, 17.014], [0.412, 7.618, 23.072], [5.54, 9.959, 23.757], [2.395, 6.421, 17.844], [9.071, 5.346, 20.521], [7.454, 2.783, 22.858], [3.098, 5.251, 19.616], [6.489, 6.063, 21.931], [4.235, 3.03, 20.46], [2.032, 2.58, 22.692], [9.042, 10.356, 20.452], [2.784, 0.652, 22.52], [6.105, 7.988, 23.928], [9.19, 2.807, 19.671], [8.53, 10.091, 16.482], [5.294, 9.929, 18.968], [6.425, 0.372, 22.14], [4.666, 4.204, 22.794], [8.779, 6.12, 18.211], [3.553, 6.648, 24.319], [2.701, 4.147, 21.53], [5.275, 2.679, 17.917], [9.742, 7.898, 19.079], [8.588, 9.374, 23.219], [9.932, 0.908, 22.663], [7.631, 0.618, 18.085], [8.944, 2.504, 24.897], [1.608, 7.359, 16.081], [1.88, 5.743, 22.285], [4.5, 1.394, 23.344], [9.827, 2.623, 16.107], [6.422, 8.434, 21.03], [8.222, 1.033, 23.778], [3.913, 5.237, 17.08], [10.251, 9.47, 21.908], [8.346, 4.16, 23.992], [1.138, 1.05, 20.482], [3.546, 7.764, 21.441], [0.755, 8.967, 20.007], [2.503, 7.776, 23.075], [1.498, 9.707, 22.824], [4.396, 1.238, 19.312], [4.748, 4.543, 18.817], [4.047, 7.456, 14.576], [8.67, 1.446, 12.517], [2.697, 2.781, 16.171], [6.723, 6.66, 16.677], [5.455, 6.538, 19.136], [2.064, 2.241, 12.572], [1.712, 9.906, 16.666], [7.392, 8.267, 13.446], [9.918, 5.976, 15.041], [6.347, 2.994, 14.991], [7.002, 9.143, 15.867], [4.465, 10.121, 16.384]]}, "structure_after_r2SCAN": {"cell_angstrom": [10.5, 10.5, 30.0], "elements": "Si O O Si Si Si Si O O Si Si O Si O O O O O O Si O O Si O O O O Si O Si O Si O O O O O O Si O O O Si O Si O Si Si O Si O Si Si O O Si O O O O O O O Si O Si O O O O O O O O O O Hf O O O O O O Hf Hf O Hf Hf Hf Hf O Hf O O Hf Hf Hf O O O O O O Hf Hf O O O O O O O Hf O O Hf O O O O O Hf O Hf O O O O O O O Hf O Hf O Hf Hf O O O Hf O Hf Hf Rb Rb Rb Rb O O O Rb Rb Rb O Rb", "tags": "111001111100101010001101100110101000101010111000011100101001101101110101111211211211111112111211211121221121112122111221211122121221121121112211111111111111", "positions_angstrom": [[0.727, 9.484, 15.474], [4.594, 4.827, 10.225], [2.524, 9.556, 11.423], [3.596, 3.694, 6.443], [5.059, 10.08, 8.263], [7.783, 4.886, 11.958], [2.1, 6.096, 12.204], [8.098, 9.025, 10.936], [0.097, 2.983, 14.086], [1.442, 9.124, 12.527], [6.963, 6.134, 8.03], [6.933, 4.547, 8.321], [9.678, 9.331, 10.512], [4.485, 0.013, 5.052], [6.219, 5.361, 12.239], [4.47, 0.942, 7.566], [1.648, 9.694, 13.99], [0.477, 1.61, 7.71], [4.698, 9.013, 7.115], [1.615, 8.083, 6.902], [3.712, 6.057, 12.39], [10.068, 5.528, 9.196], [4.222, 6.594, 6.396], [0.164, 3.781, 11.34], [7.844, 3.812, 10.668], [10.227, 4.294, 7.052], [6.672, 10.283, 8.429], [4.16, 9.81, 11.359], [4.401, 3.467, 12.456], [5.058, 1.201, 6.049], [8.358, 4.333, 13.289], [3.952, 9.093, 5.651], [9.984, 0.072, 9.546], [4.401, 7.62, 5.115], [2.312, 8.982, 5.692], [0.42, 6.954, 6.829], [1.476, 7.486, 12.665], [8.428, 6.353, 7.328], [4.408, 3.396, 9.47], [5.656, 6.439, 7.138], [-0.013, 9.508, 11.882], [4.059, 3.789, 7.99], [3.484, 2.234, 11.832], [3.307, 2.519, 10.246], [7.227, 3.273, 9.26], [4.502, 2.638, 5.599], [7.608, 0.792, 7.53], [0.862, 3.185, 7.527], [8.03, 2.126, 8.402], [8.249, 7.467, 10.334], [9.678, 9.527, 14.979], [0.661, 4.69, 10.066], [9.959, 5.845, 7.568], [2.048, 3.235, 6.426], [9.736, 7.905, 9.712], [10.395, 0.1, 7.963], [7.033, 7.071, 9.353], [1.39, 3.783, 8.953], [3.802, 5.15, 5.794], [4.434, 9.851, 9.717], [4.264, 0.853, 12.019], [8.996, 0.065, 7.101], [1.542, 4.947, 13.199], [4.743, 4.948, 11.822], [0.916, 9.347, 7.702], [0.88, 3.492, 12.827], [5.802, 2.578, 9.597], [5.008, 8.818, 12.202], [6.688, 1.162, 6.214], [1.729, 5.746, 10.676], [2.917, 7.122, 7.31], [8.436, 6.338, 11.469], [6.39, 5.228, 18.983], [9.959, 1.945, 17.357], [0.657, 4.63, 20.088], [6.32, 1.131, 24.684], [7.117, 3.296, 18.404], [8.255, 1.681, 15.126], [8.249, 6.907, 23.043], [2.369, 1.729, 18.068], [0.485, 6.998, 18.804], [9.514, 4.867, 22.302], [7.908, 4.057, 16.689], [6.788, 10.91, 19.788], [9.822, 5.28, 18.491], [9.642, 9.841, 17.56], [0.624, 0.67, 18.424], [6.785, 7.091, 19.812], [10.109, 3.17, 21.102], [4.847, 6.707, 23.553], [8.689, 8.474, 20.919], [5.165, 3.193, 21.821], [2.817, 8.934, 18.212], [3.16, 10.299, 23.511], [4.143, 9.063, 19.706], [9.873, 6.761, 21.778], [7.186, 8.485, 22.337], [6.033, 2.451, 19.917], [7.37, 8.776, 18.678], [3.402, 0.895, 20.687], [6.232, 5.709, 24.527], [0.163, 4.614, 16.753], [-0.048, 8.408, 22.807], [5.08, 10.75, 23.493], [2.121, 7.209, 17.761], [8.725, 6.325, 20.004], [6.993, 3.574, 22.594], [2.804, 6.014, 19.465], [6.033, 6.815, 21.67], [3.839, 3.754, 20.214], [1.571, 3.37, 22.428], [8.64, 11.13, 20.134], [2.324, 1.442, 22.256], [5.645, 8.778, 23.663], [8.803, 3.634, 19.453], [8.164, 10.622, 16.37], [4.934, 10.708, 18.707], [5.965, 1.163, 21.876], [4.205, 4.994, 22.53], [8.896, 6.783, 17.5], [3.093, 7.439, 24.055], [2.327, 4.97, 21.311], [4.872, 3.387, 17.673], [9.38, 8.38, 18.852], [8.128, 10.165, 22.955], [9.472, 1.699, 22.398], [7.23, 1.308, 17.838], [8.484, 3.294, 24.633], [1.299, 8.005, 15.987], [1.42, 6.533, 22.021], [4.04, 2.185, 23.08], [9.496, 3.103, 15.924], [6.016, 9.196, 20.734], [7.762, 1.823, 23.514], [3.553, 5.98, 16.88], [9.804, 10.256, 21.639], [7.886, 4.95, 23.728], [0.715, 1.7, 20.31], [3.205, 8.475, 21.259], [0.318, 9.593, 19.808], [2.043, 8.566, 22.811], [1.038, 10.497, 22.559], [3.978, 1.968, 19.07], [4.378, 5.244, 18.58], [3.858, 7.787, 14.603], [8.742, 1.413, 12.595], [2.456, 3.428, 15.965], [6.576, 7.04, 16.492], [4.977, 7.34, 18.898], [2.048, 2.367, 12.543], [1.31, 10.643, 16.395], [7.347, 8.516, 13.473], [9.837, 6.466, 14.888], [6.065, 3.215, 14.888], [6.674, 9.646, 15.681], [4.066, 10.666, 16.168]]}, "run_times": ["melt and quench of 2 cells with the learned potential PET-MAD, 64 runs (156 atoms): 2,021 to 5,232 s each on 4 vCPUs (AMD EPYC, Intel Xeon).", "r²SCAN relaxation, 121 runs (156 atoms): 140 to 1,164 s each on 16 vCPUs (AMD EPYC, Intel Xeon).", "HSE06 single point, 4 runs (156 atoms): 389 to 1,005 s each on 16 vCPUs (AMD EPYC, Intel Xeon)."]}